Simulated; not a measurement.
{"formula": "RbNa2Sn2Cl7", "space_group": "Imm2", "property": "effective masses", "method": {"name": "r²SCAN+rVV10 without spin–orbit coupling or phonons, as the bare bands' conductivity masses, averaged over each edge's carriers at 300 K", "program": "The DFT code and BoltzTraP2 26.3.1", "known_error": "In our tests against HSE06 with spin–orbit coupling, r²SCAN's mean masses were 8% off for the electrons of 12 semiconductors and 13% off for the holes of nine, which were mostly too light."}, "notes": ["A carrier's mass is the harmonic mean over directions.", "The distance to the next band is the least at one k-point, among the states within 0.1 eV of the edge.", "Spin–orbit coupling on its heavy atoms can change the masses markedly.", "Values are capped at 50 mₑ. A heavier mass is only rough, and the interpolation's noise can make it far too light.", "Coordinates of k are in the reciprocal axes of the conventional cell.", "The remaining notes are on the crystal's structure and ground state.", "The gap of a halide in r²SCAN+rVV10 is typically 25 to 35% too narrow, by our tests.", "With spin–orbit coupling a gap in r²SCAN+rVV10 is usually too narrow, so it needn't be nearer the real one than the gap without."], "caution": "The crystal's structure or ground state is in some doubt; see the notes after the results.", "structure": {"cell": {"a": 5.533, "b": 21.523, "c": 5.666}, "sites": [["Rb", "2a", 0, 0, 0], ["Na", "4d", 0, 0.2521, 0.4572], ["Sn", "4d", 0, 0.3763, 1], ["Cl", "2b", 0, 0.5, 1.0499], ["Cl", "4d", 0, 0.117, 0.4696], ["Cl", "4d", 0, 0.2419, 0.9489], ["Cl", "4d", 0, 0.388, 0.5508]], "relaxed_in": "r²SCAN+rVV10", "starting_structure": "a calculated one from the Alexandria database"}, "values": {"electron_mass_mₑ": 0.83, "electron_masses_by_direction_mₑ": {"along a": 0.42, "along c": 0.84, "along b": 19}, "electron_density_of_states_mass_mₑ": 1.7, "effective_density_of_conduction_states_at_300_K_per_cm3": 5.5e+19, "conduction_bottom_at": "zone-boundary point k = (0.5, 0.5, 0.5)", "distance_to_the_next_conduction_band_eV": 0.24, "hole_mass_mₑ": 0.51, "hole_masses_by_direction_mₑ": {"along a": 0.29, "along c": 0.4, "along b": "over 50"}, "hole_density_of_states_mass_mₑ": 1.2, "effective_density_of_valence_states_at_300_K_per_cm3": 3.3e+19, "valence_top_at": "zone-boundary point k = (0.5, 0.5, 0.5)", "distance_to_the_next_valence_band_eV": 0.36}, "ground_state": {"method": "r²SCAN+rVV10", "program": "dft", "energy_above_hull_meV_per_atom": 59, "magnetic_order": "none"}, "notes_on_the_results": {"notes": ["Holes, whose edge lies at the zone-boundary point k = (0.5, 0.5, 0.5): 0.29 mₑ along a, 0.40 along c and 13000 along b, with a harmonic mean of 0.51. Their density-of-states mass, with all bands and valleys, is 1.19 mₑ. At the edge's own wavevector, the next band lies 0.36 eV lower. Among the states within 0.1 eV of the edge, that vertical distance is no smaller.", "The remaining notes are on the crystal's structure and ground state.", "The crystal's relaxation moved far from the starting structure."]}, "run_times": {"this_property": ["r²SCAN+rVV10 single point with band energies, 6 runs (12 atoms, 32 k-points): from 7 s (bands at 40 k-points) to 48 s (bands at 320 k-points) on 16 vCPUs (Intel Xeon), summing to 2.5 min.", "r²SCAN+rVV10 single point with band energies (12 atoms, 32 k-points, bands at 1 k-point): 15 s on 4 vCPUs (Intel Xeon).", "BoltzTraP2, band interpolation and Boltzmann transport (12 atoms, 5 bands, 644 irreducible k-points): 11 s on 4 vCPUs (AMD EPYC).", "Together these used 41 vCPU-minutes."]}}